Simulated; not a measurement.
{"formula": "Ca2Ni12Cu5", "space_group": "R-3m", "property": "magnetic ground state among collinear orders", "method": {"name": "r²SCAN", "program": "dft", "known_error": "On metals of V to Ni other than oxides and halides in our tests, it told rightly whether a magnet has a net moment or is an antiferromagnet in 82 of 96, made strong magnets' net moments 14% too large on average, and gave moments to 13 of 22 that have no magnetic order. Its competing phases and elements may have used any of our builds. Put on one zero, their energies agreed within 0.13 meV per atom in nine of ten, but about one magnetic run in fifty ended in another state."}, "notes": ["The moments are spins alone, and a site's is that within a sphere whose radius is about 0.4 of its atom's shortest bond.", "A label such as Ni1 counts that element's sites, in the structure's order.", "Moments that are too large can reverse the polarisation's sign, as they do in iron.", "In our tests r²SCAN made most magnetic metals' net moments too large, a few by over half. A weak moment can be several times too large, and even a large one may not be real."], "caution": "Some of these results are doubtful; see the notes after them.", "structure": {"cell": {"a": 8.307, "c": 12.022}, "sites": [["Ca", "6c", 0, 0, 0.343], ["Ni", "18f", 0.2919, 0, 0], ["Ni", "18h", 0.1651, 0.8349, 0.489], ["Cu", "6c", 0, 0, 0.0979], ["Cu", "9d", 0.5, 0, 0.5]], "relaxed_in": "r²SCAN", "starting_structure": "a calculated one from the Alexandria database"}, "values": {"magnetic_order": "ferromagnetic", "kind_of_order_is_decided_in_this_method": true, "net_moment_μB_per_formula_unit": 5.8, "magnetisation_T": 0.28, "site_moments_μB": {"Ca": -0.05, "Ni1": 0.55, "Ni2": 0.57, "Cu2": 0.04}, "spin_polarisation_at_fermi_level_percent": -72, "list_of_orders": [{"order": "parallel spins", "energy_meV_per_magnetic_atom": 0}, {"order": "spins opposed in none of the Ni2–Ni2 pairs at 2.39 Å, half of the Ni1–Ni2 pairs at 2.48 Å, all of the Ni2–Ni2 pairs at 3.74 Å and all of the Ni1–Ni1 pairs at 4.05 Å (0.4 μB on Ni)", "energy_meV_per_magnetic_atom": 23}, {"order": "spins opposed in none of the Ni2–Ni2 pairs at 2.39 Å and all at 3.74 Å (0.5 μB on only half of the Ni)", "energy_meV_per_magnetic_atom": 25}]}, "ground_state": {"method": "r²SCAN", "program": "dft", "energy_above_hull_meV_per_atom": 59}, "notes_on_the_results": {"notes": ["By their coarse meshes of k-points, the list's energies can be several meV off.", "The polarisation is averaged over about 0.1 eV, and is negative since it favours the minority spin.", "This is the lowest state found from 11 collinear starts. The list's distances and energies, per Ni, are from rougher runs with fewer k-points, on the structure relaxed from parallel spins. With the two compared states relaxed and with the full k-points, the best other state lies 22 meV per Ni higher. The list leaves out further states, from +25 up."]}}